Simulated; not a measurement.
{"formula": "Tl2MnGeTe4", "space_group": "I-42m", "property": "altermagnetism and spin splitting", "method": {"name": "r²SCAN+rVV10", "program": "our DFT code", "known_error": "Its classing of a given order agreed with a second analysis for all 137 antiferromagnets in our tests, so it is as sure as the calculated order and structure."}, "notes": ["These values belong to the calculated collinear order, which may well not be the real one, and another order would have others.", "In the calculated order, spins are opposed in half of the Mn–Mn pairs at 6.91 Å and in all at 6.93 Å. The real crystal's pattern can be another.", "The values leave out spin–orbit coupling.", "The remaining notes are on the crystal's structure and ground state.", "The ground state's two gaps alone don't show whether spin–orbit coupling has inverted the bands.", "Without a U, the gap in r²SCAN+rVV10 of a compound with moments on an open d shell can be several times too narrow.", "With spin–orbit coupling a gap in r²SCAN+rVV10 is usually too narrow, unless the bands are inverted, so it needn't be nearer the real one than the gap without.", "r²SCAN+rVV10 can choose the wrong magnetic order, or give one to a crystal that really has none."], "caution": "The crystal's structure or ground state is in some doubt; see the notes after the results.", "structure": {"cell": {"a": 8.46, "c": 6.931}, "sites": [["Tl", "4c", 0, 0.5, 0], ["Mn", "2a", 0, 0, 0], ["Ge", "2b", 0, 0, 0.5], ["Te", "8i", 0.1711, 0.1711, 0.265]], "relaxed_in": "r²SCAN+rVV10", "starting_structure": "a measured one from the Crystallography Open Database"}, "values": {"is_altermagnet": false, "largest_spin_moment_within_a_sphere_μB": 4.37}, "ground_state": {"method": "r²SCAN+rVV10", "program": "our DFT code", "energy_above_hull_meV_per_atom": 0, "magnetic_order": "antiferromagnetic"}, "repeats": [{"of": "an analysis of altermagnetism", "report": ["VASP calculated it again in r²SCAN+rVV10, from its magnetic order and with no atom moved. The largest moment in an atom's sphere is 4.37 μB, where it was 4.37.", "Spin symmetry: it isn't an altermagnet, since a translation takes one spin's atoms to the other's, which makes the two spins' bands the same at every k-point. None of the orders that the ground state searched is one.", "VASP made no search of its own for magnetic orders."], "run_times": {"this_calculation": ["VASP, r²SCAN+rVV10 single point, 2 runs (16 atoms, spin-polarised): 6.1 min (16 k-points, light settings) and 13 min (48 k-points) on 16 vCPUs (Intel Xeon)."]}}], "notes_on_the_results": {"notes": ["It isn't an altermagnet, since a translation takes one spin's atoms to the other's, which makes the two spins' bands the same at every k-point. None of the orders that were searched is one.", "The remaining notes are on the crystal's structure and ground state.", "A non-collinear magnetic order, of which none was calculated, is likely to be lower.", "In its magnetic order, a distortion shifts atoms by up to 0.02 Å, which is averaged out in the structure that is given."]}}